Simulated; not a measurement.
{"formula": "Rh14IrPt", "space_group": "Amm2", "property": "plasma frequency and Fermi velocity", "method": {"name": "r²SCAN", "program": "The DFT code and BoltzTraP2 26.3.1", "known_error": "In our tests on 28 metals, its plasma frequencies missed the measured ones by 13% in the median and were mostly too high, most of all in the magnets Fe and FeSn, at 1.7 and 2.6 times the measured."}, "notes": ["BoltzTraP2 interpolated the bands from 8240 irreducible k-points. The sums over the Fermi surface are at 300 K, without spin–orbit coupling. The plasma frequency is Drude's, unscreened. All electrons are taken to have one mean free path λ, which isn't calculated. Correlations that make electrons heavier are left out."], "structure": {"cell": {"a": 8.811, "b": 5.392, "c": 9.34}, "sites": [["Rh", "2a", 0, 0, 0], ["Rh", "2a", 0, 0, 0.5001], ["Rh", "4c", 0.2463, 0, 0.1658], ["Rh", "4c", 0.2502, 0, 0.6672], ["Rh", "4d", 0, 0.2498, 0.7499], ["Rh", "4e", 0.5, 0.2496, 0.5833], ["Rh", "8f", 0.2482, 0.2478, 0.9169], ["Ir", "2b", 0.5, 0, 0.8334], ["Pt", "2b", 0.5, 0, 0.3334]], "relaxed_in": "r²SCAN", "starting_structure": "a calculated one from the Alexandria database"}, "values": {"plasma_frequency_eV": 6.6, "rms_fermi_velocity_1e5_m_per_s": 4.16, "resistivity_times_mean_free_path_1e-16_ohm_m2": 5.23, "lowest_plasma_frequency_eV": 6.36, "highest_plasma_frequency_eV": 6.73, "resistivity_times_mean_free_path_along_best_axis_1e-16_ohm_m2": 5.11, "resistivity_times_mean_free_path_along_worst_axis_1e-16_ohm_m2": 5.45}, "ground_state": {"method": "r²SCAN", "program": "dft", "energy_above_hull_meV_per_atom": 33, "magnetic_order": "none"}, "notes_on_the_results": {"notes": ["The plasma frequency is 6.73 eV along b, 6.70 along c and 6.36 along a, with a root mean square of 6.60. On their own k-mesh, these sums have 1.34 states per eV and atom at the Fermi level.", "The resistivity times λ is 5.11 × 10⁻¹⁶ Ω m² along c, 5.13 along b and 5.45 along a, with a harmonic mean of 5.23."]}, "run_times": {"this_property": ["r²SCAN single point with band energies, 33 runs (16 atoms, 240 k-points): from 27 s (bands at 75 k-points) to 3.2 min (bands at 515 k-points) on 16 vCPUs, summing to 49 min.", "BoltzTraP2, band interpolation and Boltzmann transport, 5 runs (16 atoms, 28 bands): from 10 s (75 irreducible k-points) to 2.1 min (2,925 irreducible k-points) on 4 vCPUs (AMD EPYC), summing to 3.3 min.", "BoltzTraP2, band interpolation and Boltzmann transport (16 atoms, 28 bands, 8,240 irreducible k-points): 4.0 min on 32 vCPUs (AMD EPYC).", "Together these used 15 vCPU-hours."]}}